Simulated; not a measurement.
{"formula": "CsRb2AgF6", "space_group": "P2_1/c", "property": "magnetic ground state among collinear orders", "method": {"name": "r²SCAN", "program": "dft", "known_error": "On insulators without a U in our tests, it told rightly whether a magnet has a net moment or is an antiferromagnet in 124 of 135, missed measured ordered moments by 0.4 μB on average, and gave an order to 9 of 22 that really have none. Its competing phases and elements may have used any of our builds. Put on one zero, their energies agreed within 0.13 meV per atom in nine of ten, but about one magnetic run in fifty ended in another state."}, "notes": ["The moments are spins alone, and a site's is that within a sphere whose radius is about 0.4 of its atom's shortest bond.", "A label such as F1 counts that element's sites, in the structure's order."], "caution": "Some of these results are doubtful; see the notes after them.", "structure": {"cell": {"a": 6.493, "b": 6.951, "c": 11.155, "beta": 124.35}, "sites": [["Cs", "2a", 0, 0, 0], ["Rb", "4e", 0.2234, 0.05, 0.7406], ["Ag", "2d", 0.5, 0, 0.5], ["F", "4e", 0.2001, 0.1628, 0.4628], ["F", "4e", 0.2629, 0.74, 0.9144], ["F", "4e", 0.4116, 0.0764, 0.2957]], "relaxed_in": "r²SCAN", "starting_structure": "a calculated one from the Alexandria database"}, "values": {"magnetic_order": "antiferromagnetic", "kind_of_order_is_decided_in_this_method": true, "net_moment_μB_per_formula_unit": 0.0, "site_moments_μB": {"Ag": [0.96, -0.96], "F1": [0.16, -0.16], "F2": [0.17, -0.17], "F3": [0.16, -0.16]}, "list_of_orders": [{"order": "the ground state's order (spins opposed in none of the F1–F2 pairs at 2.96 Å, all at 3.56 Å and all of the F1–F1 pairs at 3.86 Å)", "energy_meV_per_magnetic_atom": -311}, {"order": "spins opposed in none of the F1–F2 pairs at 2.96 Å, none at 3.56 Å and all of the F1–F1 pairs at 3.86 Å", "energy_meV_per_magnetic_atom": -311}, {"order": "spins opposed in none of the F1–F2 pairs at 2.96 Å, half at 3.56 Å and none of the F1–F1 pairs at 3.86 Å", "energy_meV_per_magnetic_atom": -311}, {"order": "spins opposed in all of the F1–F2 pairs at 2.96 Å, all at 3.56 Å and none of the F1–F1 pairs at 3.86 Å (no moment on Ag)", "energy_meV_per_magnetic_atom": 0}]}, "ground_state": {"method": "r²SCAN", "program": "dft", "energy_above_hull_meV_per_atom": 25}, "notes_on_the_results": {"notes": ["By their coarse meshes of k-points, the list's energies can be several meV off.", "Spins are opposed in all of the Ag–Ag pairs at 6.49 Å and in none at 6.57 Å. The spins form alternating (100) layers, 5.4 Å apart.", "This is the lowest state found from 55 collinear starts. The list's distances and energies, per Ag, are from rougher runs with fewer k-points, on the structure relaxed from parallel spins. With the two compared states relaxed and with the full k-points, this state lies 1.6 meV per Ag below parallel spins. The list leaves out further states, from −310 up.", "Without a U, the gap in r²SCAN of a compound with moments on an open d shell can be several times too narrow."]}}